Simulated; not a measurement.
{"formula": "BiCrBO5", "space_group": "C2/c", "property": "orbital make-up of the electronic states", "method": {"name": "r²SCAN+U (U = 1 eV on Cr), with Löwdin's projections of the states", "program": "our DFT code", "known_error": "In our tests on eleven compounds of Cr to Ni, VASP's U, which acts on other orbitals than our DFT code's, gave the d states 1 to 9 points more of the valence edge, in one made the lowest empty state another band's, and moved the d states' centre up by up to 0.4 eV and the anion's p down by up to 0.6 in the five where those were compared, while another choice of orbitals often changes a share by 10 to 60% of itself."}, "notes": ["Our DFT code projects the states on free atoms' orbitals, made orthogonal by Löwdin's method, and our own script averages over energy, so counts and shares are approximate.", "A shell's centre is the mean energy of the middle 80% of its filled states, over all its element's atoms, and its marks are the means around their 10% and 90% points. Its count includes its share of the bonds, so a formally empty shell has one too.", "What a shell has below the lowest energy that is counted, as in the 2s bands of N, O and F, is left out, so its count can be short.", "Energies are from the Fermi level, and states are counted down to −12 eV, or −17 for Bi 6s. A shell may have gaps between its marks, so its centre is a mean and needn't be a level. Weight in a distant band can pull a mark far out, and the centre too.", "The U lowers the filled states of the shell that it acts on and raises the empty ones, so these figures depend on its size.", "Densities of states are of both spins, and are converged to about 5%, except beside narrow peaks and in dips. Those at the Fermi level are averaged over about 0.1 eV, so beside a steep edge they take in its tail.", "The rest of the states lies in shells that aren't named, such as most elements' outer s, or in no orbital, as between the atoms. Most metals' empty p shells aren't projected on, so their neighbours' counts and shares take in part of that weight.", "These states are calculated without spin–orbit coupling, which would split Bi 6p.", "The remaining notes are on the crystal's structure and ground state.", "r²SCAN+U can choose the wrong magnetic order, or give one to a crystal that really has none."], "caution": "The crystal's structure or ground state is in some doubt; see the notes after the results.", "structure": {"cell": {"a": 6.327, "b": 8.42, "c": 6.712, "beta": 112.48}, "sites": [["Bi", "4e", 0, 0.3434, 0.25], ["Cr", "4a", 0, 0, 0], ["B", "4e", 0, 0.6847, 0.25], ["O", "4e", 0, 0.0704, 0.25], ["O", "8f", 0.0969, 0.216, 0.6215], ["O", "8f", 0.1746, 0.4242, 0.908]], "relaxed_in": "r²SCAN+U (U = 1 eV on Cr)", "starting_structure": "a calculated one from the Alexandria database"}, "values": {"filled_shells": {"Bi 6s": {"electrons_per_atom": 1.8, "centre_eV": -8.65, "lower_mark_eV": -10.6, "upper_mark_eV": -1.2}, "Bi 6p": {"electrons_per_atom": 1.2, "centre_eV": -4.72, "lower_mark_eV": -7.1, "upper_mark_eV": -2.2}, "Cr 3d": {"electrons_per_atom": 4.0, "centre_eV": -3.5, "lower_mark_eV": -6.7, "upper_mark_eV": -0.8}, "B 2p": {"electrons_per_atom": 1.0, "centre_eV": -6.0, "lower_mark_eV": -7.1, "upper_mark_eV": -3.9}, "O 2p": {"electrons_per_atom": 4.9, "centre_eV": -3.96, "lower_mark_eV": -7.1, "upper_mark_eV": -1.5}}, "states_at_the_fermi_level_per_eV_per_atom": 0.17, "mean_states_per_eV_per_atom_in_ranges_from_the_fermi_level": {"−1.5 to 0 eV": 0.29, "−0.3 to 0 eV": 0.17, "0 to 0.3 eV": 0.2, "0 to 1.5 eV": 0.084}, "shares_at_the_fermi_level_percent": {"O 2p": 53, "Cr 3d": 36, "Bi 6s": 7, "Bi 6p": 1, "the rest": 3}, "states_at_the_fermi_level_per_eV_per_atom_of_its_element": {"Bi 6s": 0.087, "Bi 6p": 0.015, "Cr 3d": 0.47, "B 2p": 0.006, "O 2p": 0.14}}, "ground_state": {"method": "r²SCAN+U", "program": "our DFT code", "energy_above_hull_meV_per_atom": 101, "magnetic_order": "ferromagnetic"}, "notes_on_the_results": {"notes": ["Within 1.5 eV of the Fermi level the density of states, per eV and atom and averaged over about 0.1 eV, is highest (0.48) at −0.85 eV. Within 1.5 eV of the Fermi level it is lowest (0.000) at the upper end of that range.", "The remaining notes are on the crystal's structure and ground state.", "The electrons with a U may settle in several states, and this is the lowest that a search found in this cell.", "The crystal comes out as a metal with its U, which suits insulators: a U favours moments, and an order of charges or orbitals that would open a gap can be missed."]}, "run_times": {"this_property": ["Our DFT code, r²SCAN+U single point with density of states (16 atoms, 384 k-points, 2,156-point k-mesh for the density of states, spin-polarised): 1.8 min on 16 vCPUs (AMD EPYC)."]}}